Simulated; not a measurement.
{"formula": "CuSO4", "space_group": "Pnma", "property": "relaxed structure and ground state", "method": {"name": "rev-vdW-DF2", "program": "VASP 6.6.1", "in_general": "The crystal is relaxed with density functional theory in VASP, a plane-wave PAW code, using rev-vdW-DF2, a nonlocal van der Waals functional, with spin. DFT starts from a learned potential's guess (PET-MAD or PET-OMat) where that lies near the starting structure, and from the starting structure too where the guess goes far. A few collinear magnetic orders are tried wherever a moment survives, and the relaxation keeps the starting symmetry unless such an order lowers it. All this is at 0 K, for perfectly ordered crystals, without zero-point energy, spin–orbit coupling or a Hubbard U. VASP gives the energies, forces and stresses, and our own optimiser moves the atoms and the cell, with the stress corrected for the finite cutoff."}, "caution": "Some of these results are doubtful; see the notes after them.", "structure": {"cell": {"a": 8.439, "b": 6.678, "c": 4.903}, "sites": [["Cu", "4a", 0, 0, 0], ["S", "4c", 0.1839, 0.25, 0.4496], ["O", "4c", 0.1353, 0.25, 0.7364], ["O", "4c", 0.3675, 0.25, 0.4275], ["O", "8d", 0.1324, 0.063, 0.3114]], "relaxed_in": "rev-vdW-DF2", "starting_structure": "a measured one from the Crystallography Open Database", "before_relaxation": {"space_group": "Pnma", "cell": {"a": 8.409, "b": 6.709, "c": 4.833}, "sites": [["Cu", "4a", 0, 0, 0], ["S", "4c", 0.1836, 0.25, 0.4498], ["O", "4c", 0.1293, 0.25, 0.7353], ["O", "4c", 0.3646, 0.25, 0.4385], ["O", "8d", 0.1328, 0.0674, 0.3083]]}}, "values": {"volume_Å3_per_atom": 11.51, "density_g_per_cm3": 3.84, "formation_energy_eV_per_atom": -1.109, "band_gap_eV": 0.4, "least_direct_gap_eV": 0.52, "magnetic_order": "antiferromagnetic", "net_spin_moment_μB_per_formula_unit": 0.0, "largest_atomic_spin_moment_μB": 0.56}, "measured": ["Measured at an unlisted temperature: a = 8.409 Å, b = 6.709 Å and c = 4.833 Å (Wildner and Giester, Mineralogy and Petrology, 1988; COD 9009830). The relaxed volume is 1.3% larger. In the measured cell, the relaxed fractional coordinates put every atom within 0.06 Å of its measured place."], "notes_on_the_results": {"notes": ["Relaxed CuSO₄: space group Pnma, 24 atoms in the primitive cell, 11.51 Å³ per atom, 3.84 g/cm³", "Neighbours: Cu has 6 O (2 at 1.94, 2 at 2.04 and 2 at 2.40 Å) [CuO₆ octahedron, uneven bonds, angles 78 to 102°]. S has 4 O (1 at 1.46, 2 at 1.49 and 1 at 1.55 Å). O1 has 1 S at 1.46 Å and 2 Cu at 2.40 Å. O2 has 1 S at 1.55 Å and 2 Cu at 2.04 Å. O3 has 1 S at 1.49 Å and 1 Cu at 1.94 Å (S–O–Cu 135°). The shortest Cu–Cu distance is 3.34 Å.", "Formation energy: −1.109 eV per atom, from fcc Cu (space group Fm-3m), orthorhombic S₈ (space group Fddd) and O₂ molecules.", "Magnetism: antiferromagnetic, with no net moment. Spins are opposed in all of the Cu–Cu pairs at 3.34 Å. The spins form alternating (010) layers, 3.3 Å apart. The moments within atomic spheres, whose radii are about 0.4 of each atom's shortest bond and so grow with it, are Cu ±0.56 μB.", "This is the lowest state found from 13 collinear starts. On the structure relaxed from parallel spins, rougher runs with fewer k-points give the states these energies in meV per Cu, by the share of Cu–Cu pairs that are opposed: all at 3.32 Å, 2/3 at 4.88 Å and none at 6.65 Å, −29; this order (all at 3.32 Å, none at 4.88 Å and none at 6.65 Å), −27; all at 3.32 Å, 1/3 at 4.88 Å and none at 6.65 Å, −25; half at 3.32 Å, 2/3 at 4.88 Å and all at 6.65 Å, −16.3; parallel, 0. With each relaxed and with the full k-points, this state lies 31 meV per Cu below parallel spins. The order that is lowest in the list has no final run to set against this one, so the pattern of the opposed spins is in doubt. The list leaves out further states, from −21 up. In the list, the state at 0 is a metal.", "Band gap (rev-vdW-DF2): 0.40 eV, indirect, from a point near k = (0, 0, 0.43) to the zone-boundary point k = (0, 0.5, 0). The least direct gap is 0.52 eV, at a point near k = (0.24, 0.26, 0.01). Here k is in the reciprocal axes of the conventional cell."], "on_the_method": {"caveats": ["The order that is lowest in the list has no final run to set against this one, so the pattern of the opposed spins is in doubt."]}}, "run_times": {"this_calculation": ["VASP, rev-vdW-DF2 single point, 19 runs: from 51 s (24 atoms, 48 k-points, light settings) to 6.8 min (48 atoms, 36 k-points, spin-polarised, light settings) on 32 vCPUs, summing to 64 min.", "The learned potential PET-OMat, finite-difference Hessian to precondition DFT's relaxation, 2 runs (24 atoms): 10 to 11 s each on 4 vCPUs (AMD EPYC).", "VASP, rev-vdW-DF2 relaxation, 2 runs (24 atoms, spin-polarised): 6.1 min (54 k-points, 4 steps) and 14 min (72 k-points, 6 steps) on 32 vCPUs (Intel Xeon).", "VASP, rev-vdW-DF2 single point with band energies (24 atoms, 72 k-points, bands at 239 k-points, spin-polarised): 11 min on 32 vCPUs (AMD EPYC).", "Together these used 50 vCPU-hours."]}}